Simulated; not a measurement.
{"formula": "AgInMo2O8", "space_group": "P-3m1", "property": "surface energy and band edges", "of": {"face": "(1 0 -1 3)", "terminations": ["O, with AgMoO2 (out of AgMo2O4) at 1.68 Å, O at 1.99 Å, O at 2.53 Å, In at 2.64 Å, O at 2.75 Å and AgMo2O4 at 3.64 Å beneath it as cut", "O, with MoO2 (out of AgMo2O4) at 1.69 Å, O at 1.99 Å, O at 2.53 Å, In at 2.64 Å, O at 2.75 Å and AgMo2O4 at 3.64 Å beneath it as cut"]}, "method": {"name": "r²SCAN on a slab", "program": "dft"}, "notes": ["The cut isn't flat, but goes round some atoms.", "The cut breaks 7.3 Ag–O (2.55 Å) and 2.1 In–O (2.13 Å) bonds per nm², for the two new faces together.", "The slab's two sides differ, so its energy and stress are their means, and any pair of numbers is in the order of the terminations.", "The slab is bare and stoichiometric. A learned potential (PET-OMat) chose its cut.", "The remaining notes are on the crystal's structure and ground state.", "r²SCAN puts Cu's and Ag's filled d levels too high, so such a compound's gap is typically 0.8 to 1.5 eV too narrow, and can close."], "caution": "Some of these results are doubtful; see the notes after them.", "values": {"mean_surface_energy_J_per_m2": null, "ionisation_energy_eV": null, "electron_affinity_eV": null}, "structure": {"cell": {"a": 5.83, "c": 6.509}, "sites": [["Ag", "1a", 0, 0, 0], ["In", "1b", 0, 0, 0.5], ["Mo", "2d", "1/3", "2/3", 0.21], ["O", "2d", "1/3", "2/3", 0.9472], ["O", "6i", 0.1653, 0.8347, 0.2959]], "relaxed_in": "r²SCAN", "starting_structure": "a calculated one from the Alexandria database", "slab": {"atoms": 108, "thickness_A": 17.9, "surface_cell": {"a": 5.83, "b": 16.74, "gamma": 80.0}}}, "ground_state": {"method": "r²SCAN", "program": "dft", "energy_above_hull_meV_per_atom": 27, "magnetic_order": "none"}, "notes_on_the_results": {"notes": ["As cut, the slab has an electric field inside, from a polar cut or from charge that passes between its sides, and it wasn't relaxed. Another termination of this face needn't have one. Such a field tilts a slab's levels, and makes its energy depend on its thickness. So its figures are unreliable, and none is given as a value.", "The remaining notes are on the crystal's structure and ground state.", "Another structure of this formula, one from the Materials Project in space group C2, lies 7 meV per atom below the crystal."], "on_the_method": {"known_error": "None applies, since it gives no value."}}, "run_times": {"this_property": ["The learned potential PET-OMat, first guess at the structure, which DFT may not use (12 atoms): 10 s on 4 vCPUs (AMD EPYC).", "The learned potential PET-OMat, screening and relaxations of candidate slabs, 4 runs (at most 128 atoms): from 83 s (1 face) to 12 min (12 faces) on 16 vCPUs, summing to 20 min.", "r²SCAN relaxation in a fixed cell, 4 runs (cell with vacuum): from 30 s (72 atoms, 4 k-points, 7 steps) to 99 s (120 atoms, 4 k-points, 7 steps) on 16 vCPUs, summing to 4.0 min.", "r²SCAN single point, 10 runs: from 14 s (12 atoms, 10×10×10 k-mesh) to 14 min (108 atoms, 40 k-points, cell with vacuum) on 16 vCPUs, summing to 25 min.", "r²SCAN single point, 6 runs: from 8 s (12 atoms, 4×4×4 k-mesh) to 78 s (36 atoms, 16 k-points, cell with vacuum) on 4 vCPUs (Intel Xeon), summing to 3.5 min.", "r²SCAN single point with band energies, 2 runs (cell with vacuum): 2.8 min (72 atoms, 8 k-points, bands at 18 k-points) and 3.3 min (120 atoms, 6 k-points, bands at 17 k-points) on 16 vCPUs (Intel Xeon).", "r²SCAN single point with band energies, 2 runs (12 atoms, bands at 1 k-point): 7 s (36 k-points) and 8 s (48 k-points) on 4 vCPUs (Intel Xeon).", "HSE06 single point with band energies (12 atoms, 36 k-points, bands at 1 k-point): 15 s on 16 vCPUs (Intel Xeon).", "HSE06 single point, 2 runs (cell with vacuum): 59 s (48 atoms, 3 k-points) and 4.8 min (72 atoms, 4 k-points) on 16 vCPUs (Intel Xeon).", "Together these used 17 vCPU-hours.", "These runs were for 4 cuts of its faces together."]}}